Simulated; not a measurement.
{"property": "binding energies and charge levels of a defect pair", "host": "4H-SiC", "formula": "SiC", "space_group": "P6_3mc", "defect": "F on a site of C next to P on a site of Si", "symbol": "F_C–P_Si", "method": "The defects' values and the gaps are calculated by DFT, and not measured. The main ones are the hybrid HSE06's, with r²SCAN's beside them where those were obtained. The program is the DFT code, a plane-wave PAW code, at 420 eV, with one mean-value k-point in each supercell. In every functional the cell is held at r²SCAN's lattice, and the host's sites and the distances between them are r²SCAN's. At each charge r²SCAN relaxed many starts in the small cell (sites, bonds made or broken, spins and random moves), and the best of those in the main cell. HSE06 then relaxed the best few at the charges that might be stable, with further starts where a carrier might settle on one atom. In the main cell the lowest states' energies add r²SCAN's change from that k-point to a 2×2×2 mesh. Charged cells have Kumagai and Oba's correction (Phys. Rev. B 89, 195205), by our own code, with the static permittivity. Band edges are the perfect crystal's in the same functional, a hybrid's from a coarse mesh plus r²SCAN's change to a fine one, and they aren't shifted to the measured gap. As a check of the size, r²SCAN's lowest structures were relaxed again in the large cell. There is no spin–orbit coupling, dispersion term or vibrational energy. Each run's spin is collinear and fixed. Open shells with no net spin were tried only on dangling bonds in a covalent crystal, or where some moments had turned over by themselves. Holes on separate anions were mostly tried only with parallel spins, so their net spin is undecided.", "known_error": "Against 60 measured levels of pairs, most of them in Si and none a deep one in an oxide, this method's HSE06 missed by 0.09 eV on average and by at most 0.42, so close levels or spins may be in the wrong order, and 14 of the 60 came out metastable or at or beyond a band's edge. Against 18 measured binding energies HSE06 missed by 0.21 eV on average and by at most 0.74, nearly always binding too strongly. Other functionals' values weren't checked against measurements. Levels in wide-gap oxides and nitrides are probably less sure, since they move with the share of exact exchange. The large cell moved about 95% of r²SCAN's levels and bindings by 0.09 eV or less, though it tends to move a layered host's further. Searching 61 defects again, with three times the random moves, found a lower state in HSE06 for 5 of them, by 0.2 to 0.5 eV, and at 7 of 183 stable charges.", "definitions": "The two parts are nearest neighbours of their kinds of site, and an interstitial lies beside its partner or on an atom beside it. A binding energy is the separate parts' energy less the pair's, so it's positive where they attract. At a fixed charge the parts share it in the cheapest way that their counted states allow, which may leave a hole (h⁺) or an electron (e⁻) to the crystal. At a given Fermi level each has its own stable charge, and electrons come and go at that level. A neutral defect is the lowest of its neutral state and its charged ones with their carriers given to the crystal, at the band's edge or self-trapped. Each charge has the lowest sites, shape and spin that were found for it, so a level may join states on unlike sites. Levels are thermodynamic. Stable charges, structures and unlabelled values are HSE06's. A level at or just beyond an edge is of a localised state, and may lie inside the real gap, above all where HSE06's is too narrow. Another functional's values are for the same charges, from its own valence band, and may lie outside its own gap. They're left out where no such state was obtained in it, or its lowest isn't counted. A state isn't counted if a carrier has over 30% of its weight spread on the far half of the atoms, so shallow, hydrogen-like levels are missing, and such a donor or acceptor shows as charged across the gap. Nor is one in which the host breaks down at an extreme charge, by joining its anions with more holes than the parts bring or by further atoms leaving their sites, though most that have a milder charge's shape do count, as do most pairs with v_O at +2. Such states weren't searched in full. A state's energy is its cell's less the perfect cell's, with its electrons exchanged at the valence band's top and no reservoir for its atoms. Its nearest atoms are in Å from its middle. An atom's moment is the spin in its share of the cell, which can be a neighbour's dangling bond's. A small v is a vacancy.", "notes_with_values_in_HSE06_unless_they_name_another_method": [], "band_gap_eV": {"HSE06": 3.14, "r2SCAN": 2.6}, "binding_energies": {"at_fixed_charge": [{"reaction": "F_C(+2) + P_Si(+1) → F_C–P_Si(+3)", "binding_eV": {"HSE06": -0.36, "r2SCAN": -0.32, "r2SCAN_in_the_large_cell": -0.32}}, {"reaction": "F_C(+1) + P_Si(+1) → F_C–P_Si(+2)", "binding_eV": {"HSE06": 0.37, "r2SCAN": 0.4, "r2SCAN_in_the_large_cell": 0.4}}, {"reaction": "F_C(0) + P_Si(+1) → F_C–P_Si(+1)", "binding_eV": {"HSE06": 1.24, "r2SCAN": 1.25, "r2SCAN_in_the_large_cell": 1.26}}, {"reaction": "F_C(-1) + P_Si(+1) → F_C–P_Si(0)", "binding_eV": {"HSE06": 1.83, "r2SCAN": 1.75, "r2SCAN_in_the_large_cell": 1.68}}], "by_fermi_level_in_HSE06": [{"fermi_level": "the valence band's top", "reaction": "F_C(+3) + P_Si(+1) + e⁻ → F_C–P_Si(+3)", "binding_eV": {"HSE06": -1.57}}, {"fermi_level": "mid-gap", "reaction": "F_C(+1) + P_Si(+1) → F_C–P_Si(+2)", "binding_eV": {"HSE06": 0.37}}, {"fermi_level": "the conduction band's bottom", "reaction": "F_C(-1) + P_Si(+1) → F_C–P_Si(0)", "binding_eV": {"HSE06": 1.83}}], "between_neutral_defects_in_HSE06": {"binding_eV": {"HSE06": 1.95}, "with_their_carriers_in_the_crystal": ["P_Si(+1)"]}}, "stable_charges_in_HSE06": [3, 2, 1, 0], "charge_transition_levels": [{"transition": "(+3/+2)", "above_valence_band_eV": {"HSE06": 0.29, "r2SCAN": -0.06, "r2SCAN_in_the_large_cell": -0.04}, "below_conduction_band_in_HSE06_eV": 2.85}, {"transition": "(+2/+1)", "above_valence_band_eV": {"HSE06": 1.99, "r2SCAN": 1.55, "r2SCAN_in_the_large_cell": 1.54}, "below_conduction_band_in_HSE06_eV": 1.15}, {"transition": "(+1/0)", "above_valence_band_eV": {"HSE06": 2.42, "r2SCAN": 2.1, "r2SCAN_in_the_large_cell": 2.12}, "below_conduction_band_in_HSE06_eV": 0.72}], "parts_alone": {"F_C": {"stable_charges_in_HSE06": [3, 1, 0, -1], "charge_transition_levels": [{"transition": "(+3/+1)", "above_valence_band_eV": {"HSE06": 1.11, "r2SCAN": 0.71, "r2SCAN_in_the_large_cell": 0.71}, "below_conduction_band_in_HSE06_eV": 2.03}, {"transition": "(+1/0)", "above_valence_band_eV": {"HSE06": 2.86, "r2SCAN": 2.4, "r2SCAN_in_the_large_cell": 2.4}, "below_conduction_band_in_HSE06_eV": 0.28}, {"transition": "(0/-1)", "above_valence_band_eV": {"HSE06": 3.02, "r2SCAN": 2.59, "r2SCAN_in_the_large_cell": 2.54}, "below_conduction_band_in_HSE06_eV": 0.12}], "levels_of_metastable_charges_between": [{"transition": "(+3/+2)", "above_valence_band_eV": {"HSE06": 1.21, "r2SCAN": 0.76, "r2SCAN_in_the_large_cell": 0.75}, "below_conduction_band_in_HSE06_eV": 1.93}, {"transition": "(+2/+1)", "above_valence_band_eV": {"HSE06": 1.01, "r2SCAN": 0.67, "r2SCAN_in_the_large_cell": 0.67}, "below_conduction_band_in_HSE06_eV": 2.13}]}, "P_Si": {"stable_charges_in_HSE06": [1], "charge_transition_levels": []}}, "states": [{"method": "HSE06, with r²SCAN's change to the finer mesh in its energy", "charge": 4, "stable_for_fermi_levels_eV": null, "net_spin_μB": 0, "structure": "One F lies on a 4-fold site of C, with 3 Si at 1.92 to 2.34 Å. One P lies 0.43 Å from a 4-fold site of Si, with 3 C at 1.72 to 1.73 Å. Those two atoms are 2.56 Å apart.", "energy_eV": {"HSE06": -675.684}, "of_which_Kumagai_Oba_correction_eV": 2.592}, {"method": "HSE06, with r²SCAN's change to the finer mesh in its energy", "charge": 3, "stable_for_fermi_levels_eV": [0.0, 0.29], "net_spin_μB": 1, "structure": "One F lies 0.48 Å from a 4-fold site of C, with 2 Si at 1.87 to 1.89 Å. One P lies on a 4-fold site of Si, with 3 C at 1.78 to 1.79 Å. Those two atoms are 2.60 Å apart. Its largest moments, in μB, are 0.48 on P.", "energy_eV": {"HSE06": -675.968}, "of_which_Kumagai_Oba_correction_eV": 1.451, "nearest_atoms": ["F -0.01 -1.26 -0.31", "P 0.01 1.26 0.31", "C -1.50 1.90 -0.38", "C 1.51 1.90 -0.38", "C 0.00 1.04 2.09", "Si -1.69 -1.83 0.30", "Si 1.70 -1.82 0.30", "Si 0.00 -0.81 -2.76"], "next_state_found": {"method": "HSE06, with r²SCAN's change to the finer mesh in its energy", "higher_by_eV": {"HSE06": 0.04}, "net_spin_μB": 1, "structure": "One F lies 0.48 Å from a 4-fold site of C, with 3 Si at 1.86 to 2.27 Å. One P lies on a 4-fold site of Si, with 3 C at 1.78 to 1.79 Å. Those two atoms are 2.61 Å apart. Its largest moments, in μB, are 0.47 on P."}}, {"method": "HSE06, with r²SCAN's change to the finer mesh in its energy", "charge": 2, "stable_for_fermi_levels_eV": [0.29, 1.99], "net_spin_μB": 0, "structure": "One F lies 0.71 Å from a 4-fold site of C, with 2 Si at 1.82 to 1.84 Å. One P lies on a 4-fold site of Si, with 3 C at 1.83 to 1.86 Å. Those two atoms are 2.62 Å apart.", "energy_eV": {"HSE06": -675.679}, "of_which_Kumagai_Oba_correction_eV": 0.663, "nearest_atoms": ["F -0.18 -1.18 -0.54", "P 0.18 1.18 0.54", "Si -1.59 -1.70 0.49", "C 1.65 2.04 -0.12", "C 0.14 1.17 2.38", "Si 0.09 -0.73 -2.31", "C -1.35 1.99 -0.12", "Si 1.90 -1.67 0.58", "C 0.12 -2.51 -2.73", "C -1.44 -3.40 -0.17"], "next_state_found": {"method": "HSE06, with r²SCAN's change to the finer mesh in its energy", "higher_by_eV": {"HSE06": 0.22}, "net_spin_μB": 0, "structure": "One P lies on a 4-fold site of Si, with 3 C at 1.82 to 1.86 Å. One F lies 0.73 Å from a 4-fold site of C, with 2 Si at 1.81 to 1.82 Å. Those two atoms are 2.59 Å apart."}}, {"method": "HSE06, with r²SCAN's change to the finer mesh in its energy", "charge": 1, "stable_for_fermi_levels_eV": [1.99, 2.42], "net_spin_μB": 1, "structure": "One P lies on a 4-fold site of Si, with 3 C at 1.84 to 1.87 Å. One F lies 0.84 Å from a 4-fold site of C, with 2 Si at 1.76 to 1.77 Å. Those two atoms are 2.62 Å apart. Its largest moments, in μB, are 0.43 on Si.", "energy_eV": {"HSE06": -673.69}, "of_which_Kumagai_Oba_correction_eV": 0.173, "nearest_atoms": ["P 1.12 0.33 0.59", "F -1.12 -0.33 -0.59", "Si -0.56 -0.53 -2.25", "Si -2.23 0.43 0.55", "C 2.62 -0.53 -0.05", "C 1.11 0.35 2.44", "C 1.09 2.08 -0.06", "C -2.07 -1.46 -2.66", "C -3.63 -0.56 -0.09", "Si -0.46 -2.50 0.63"], "next_state_found": {"method": "HSE06, with r²SCAN's change to the finer mesh in its energy", "higher_by_eV": {"HSE06": 0.09}, "net_spin_μB": 1, "structure": "One F lies 0.83 Å from a 4-fold site of C, with 2 Si at 1.76 Å. One P lies on a 4-fold site of Si, with 3 C at 1.84 to 1.86 Å. Those two atoms are 2.63 Å apart. Its largest moments, in μB, are 0.46 on Si."}}, {"method": "HSE06, with r²SCAN's change to the finer mesh in its energy", "charge": 0, "stable_for_fermi_levels_eV": [2.42, 3.14], "net_spin_μB": 0, "structure": "One P lies on a 4-fold site of Si, with 3 C at 1.85 to 1.87 Å. One F lies 0.89 Å from a 4-fold site of C, with 2 Si at 1.61 to 1.99 Å. Those two atoms are 2.54 Å apart.", "energy_eV": {"HSE06": -671.266}, "of_which_Kumagai_Oba_correction_eV": 0, "nearest_atoms": ["P 0.95 0.34 0.77", "F -0.95 -0.34 -0.77", "Si -0.70 -0.53 -2.34", "C 0.95 0.35 2.62", "C 2.44 -0.52 0.07", "C 0.93 2.07 0.06", "Si -2.15 0.08 0.77", "Si -0.85 -2.23 0.82", "C -0.65 1.28 -2.62", "C -2.24 -1.49 -2.60"], "next_state_found": {"method": "HSE06, with r²SCAN's change to the finer mesh in its energy", "higher_by_eV": {"HSE06": 0.08}, "net_spin_μB": 0, "structure": "One P lies on a 4-fold site of Si, with 3 C at 1.84 to 1.86 Å. One F lies 0.83 Å from a 4-fold site of C, with 1 Si at 1.58 Å. Those two atoms are 2.56 Å apart."}}, {"method": "HSE06, with r²SCAN's change to the finer mesh in its energy", "charge": -1, "stable_for_fermi_levels_eV": null, "net_spin_μB": 1, "structure": "One P lies on a 4-fold site of Si, with 3 C at 1.84 to 1.88 Å. One F lies 0.90 Å from a 4-fold site of C, with 2 Si at 1.63 to 2.05 Å. Those two atoms are 2.56 Å apart. Its largest moments, in μB, are 0.23 on Si.", "energy_eV": {"HSE06": -668.021}, "of_which_Kumagai_Oba_correction_eV": 0.135}, {"method": "HSE06, with r²SCAN's change to the finer mesh in its energy", "charge": -2, "stable_for_fermi_levels_eV": null, "net_spin_μB": 0, "structure": "One P lies on a 4-fold site of Si, with 3 C at 1.86 Å. One F lies 0.71 Å from a 4-fold site of C, with 1 Si at 1.63 Å. Those two atoms are 2.61 Å apart. Of the host's other atoms, these have drawn together: Si–Si from 3.08 to 2.52 Å, Si–Si from 3.08 to 2.52 Å, Si–Si from 3.08 to 2.49 Å, Si–Si from 3.08 to 2.51 Å and Si–Si from 3.08 to 2.53 Å, and 1 more pairs.", "energy_eV": {"HSE06": -664.428}, "of_which_Kumagai_Oba_correction_eV": 0.597}], "search": {"charges_tried": [-2, -1, 0, 1, 2, 3, 4, 5, 6], "r2SCAN_relaxations_in_the_small_cell": 467, "r2SCAN_relaxations_in_the_main_cell": 55, "HSE06_relaxations": 34}, "host_crystal": {"lattice": "relaxed in r²SCAN", "primitive_cell_Å": ["3.0775 0.0000 0.0000", "-1.5388 2.6652 0.0000", "0.0000 0.0000 10.0765"], "atoms_Å": ["Si 0.0000 0.0000 10.0762", "Si 0.0000 0.0000 5.0380", "Si 0.0000 1.7768 2.5194", "Si 1.5388 0.8884 7.5577", "C 0.0000 0.0000 1.8885", "C 0.0000 0.0000 6.9268", "C 0.0000 1.7768 4.4143", "C 1.5388 0.8884 9.4526"], "static_permittivity_in_r2SCAN_xx_yy_zz": [9.7, 9.7, 10.4], "supercells": {"small": {"atoms": 96, "nearest_image_Å": 10.7}, "main": {"atoms": 160, "nearest_image_Å": 12.3, "matrix": [[0, 4, 0], [2, -1, -1], [-5, -2, 0]], "k_point": [0.188, 0.145, 0.25]}, "large": {"atoms": 320, "nearest_image_Å": 15.9}}}, "run_times": ["search of many r²SCAN relaxations, four at a time, in the small cell, 14 runs (96 atoms): 396 to 1,051 s each on 16 vCPUs (AMD EPYC).", "r²SCAN relaxation, in the main cell, 57 runs: 28 to 152 s each on 8 vCPUs (AMD EPYC, Intel Xeon).", "HSE06 band edges, in the primitive cell (8 atoms): 8 s on 32 vCPUs (AMD EPYC).", "r²SCAN band edges, in the primitive cell, 2 runs (8 atoms): 6 to 10 s each on 32 vCPUs (AMD EPYC).", "HSE06 relaxation, in the main cell, 35 runs: 5 to 14 s each on one H100.", "r²SCAN single point, in the main cell on 2×2×2 k-points, 45 runs: 27 to 89 s each on 16 vCPUs (AMD EPYC, Intel Xeon).", "r²SCAN single point, in the main cell, 20 runs: 21 to 55 s each on 8 vCPUs (AMD EPYC).", "r²SCAN relaxation, in the large cell: 31 s on 32 vCPUs (AMD EPYC).", "r²SCAN relaxation, in the large cell, 6 runs: 5 to 11 s each on one H100."]}